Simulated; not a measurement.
{"formula": "Mo3Ni", "space_group": "Cmmm", "property": "optical response and colour of a metal", "method": {"name": "r²SCAN", "program": "dft", "known_error": "In our tests on 21 metals, its reflectance near 633 nm missed the measured one by 4 percentage points in the median, but by 19 to 28 in copper, TiN and AuAl₂, and in an earlier test by 38 in VN."}, "notes": ["The spectrum is that of independent particles, without local fields or spin–orbit coupling. The free electrons' damping isn't calculated, but taken as 0.1 eV. The transitions between bands are smeared by 0.1 eV, and their lifetimes, which would smooth peaks and dips, are left out.", "A reflectance is a flat surface's at normal incidence, and the colour is that of its mirror reflection in daylight. They and ε are means over polarisations. The film is free-standing and has that mean ε, and the sunlight is AM1.5G. The sphere is far smaller than the wavelength, and a value for a range is a mean over photon energy.", "These are the figures of the magnetic order that is given, and can change much with that order. The plasma energy and colour can be far off if the moments are false.", "The lowest plasmon is taken as the first energy at which ε₁ rises through zero with an ε₂ under 2, or under 5 if that zero is sharp. The strongest peak of energy loss can lie far higher. Over 8 eV ε₁ often grazes zero, so the plasmon can be many eV wide, and another zero could have counted. Its energy hasn't been tested against measurement."], "caution": "The crystal's structure or ground state is in some doubt; see the notes after the results.", "structure": {"cell": {"a": 3.229, "b": 4.221, "c": 8.424}, "sites": [["Mo", "2a", 0, 0, 0], ["Mo", "4l", 0, 0.5, 0.2677], ["Ni", "2d", 0, 0, 0.5]], "relaxed_in": "r²SCAN", "starting_structure": "a calculated one from the Alexandria database"}, "values": {"unscreened_plasma_energy_of_free_electrons_eV": 6.7, "least_unscreened_plasma_energy_over_polarisations_eV": 5.85, "polarisation_of_plasmon_and_onset": "along b", "lowest_plasmon_eV": 11.16, "interband_onset_eV": null, "reflectance_percent": {"450 nm": 59, "550 nm": 62, "633 nm": 63, "650 nm": 63}, "permittivity_at_633_nm": {"ε1": -1.4, "ε2": 34}, "interband_ε2": {"0.5 eV": 77, "0.75 eV": 50, "1 eV": 41, "1.25 eV": 42, "1.5 eV": 41, "2 eV": 34, "3 eV": 27, "5 eV": 15}, "plasmonic_quality_−ε1/ε2_at_633_nm": 0.04, "colour_CIELAB": {"L*": 83, "a*": 0, "b*": 2, "C*": 2}, "sunlight_absorbed_by_an_opaque_piece_percent": 33, "daylight_through_a_10_nm_film_percent": 13, "width_of_hyperbolic_range_eV": 0.0, "absorption_of_a_small_sphere_in_water_um2_per_um3": {"400 to 700 nm": 8.9, "700 to 1350 nm": 3.4}, "mean_interband_ε2_from_800_to_2500_nm": 47}, "ground_state": {"method": "r²SCAN", "program": "dft", "energy_above_hull_meV_per_atom": 86, "magnetic_order": "ferromagnetic", "kind_of_order_is_decided_in_this_method": false}, "notes_on_the_results": {"notes": ["The free electrons' plasma energy is 6.70 eV (6.9 along a, 7.3 along b and 5.9 along c). The plasmon is given for light polarised along b, where the crystal conducts best. That polarisation's ε₁ first rises through zero at 2.59 eV, but with an ε₂ of 26 that is too damped to count as a plasmon. The lowest zero that is sharp, or has little loss, is the plasmon at 11.16 eV.", "For light polarised along b, the ε₂ of the transitions between bands is already over 1 at 0.3 eV, the lowest energy that is looked at, so no onset is given. A clear window, in which it stays under 1 just above the plasmon, is looked for only where the plasmon lies under 5 eV.", "At 633 nm, by axis, ε is 3.6 + 35i along a, −0.46 + 34i along b and −7.2 + 34i along c. Depending on the polarisation, it reflects 61% along a, 62% along b and 66% along c, a contrast of 5 points.", "The absorption of a small sphere of it in water has no strong, clear peak between 0.5 and 5 eV, but rises to 30 μm² per μm³ by 5 eV. The sphere's plasmon needs ε₁ near −3.5 and a small ε₂.", "From 1.78 eV to 2.13 eV, ε₁ is negative for one polarisation and positive for another, and that is the widest of several such stretches. But to count as hyperbolic it has to be larger in size than ε₂ in both, and no such range is 0.05 eV wide. Within that stretch it comes nearest at 1.96 eV, where ε is 3.6 + 35i along a, −0.46 + 34i along b and −7.2 + 34i along c.", "The remaining notes are on the crystal's structure and ground state.", "The magnetic order is undecided, since the lowest states are too close to rank with confidence. DFT often gives a metal weak moments that the real one lacks, so this one's may not be real."]}, "run_times": {"this_property": ["r²SCAN single point with independent-particle optics (4 atoms, 3,528 k-points, 1,764-point k-mesh for the optics, 72 bands, k·p interpolation between the k-points, spin-polarised): 80 s on 16 vCPUs (Intel Xeon)."]}}